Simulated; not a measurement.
{"subject": "Diffusion of one Co adatom on one layer of pseudomorphic Zn on Cu(100)", "series": ["Adatoms on one layer of pseudomorphic Zn on Cu(100), in which the adatom changes", "Co adatoms on Cu(100), with a pseudomorphic cap beneath them, in which the cap changes"], "substrate": "The cell has Cu₆₄Zn₁₆ and one adatom, in 10.07 × 10.07 Å at 90°, and is 22.6 Å high. It was cut from the fcc crystal (a = 3.561 Å in r²SCAN+rVV10), with close-packed rows along x, and its lowest 32 atoms are held. The added element's arrangement is a chosen model, begun on the sites that continue the metal's own stacking, and wasn't compared with others, such as mixed, clustered or misfitted ones. The clean slab was relaxed in each semilocal method, also from one random shake, which found nothing lower by over 0.02 eV. The lowest site's slab was also relaxed without its adatom. It ended under that clean slab, by 0.24 eV in r²SCAN+rVV10 (with atoms moved by up to 1.3 Å), 0.18 eV in PBEsol (with atoms moved by up to 1.3 Å) and 0.28 eV in RPBE (with atoms moved by up to 1.4 Å). So there adsorption energies count from that reconstructed layer, which this cell's size may select, and whose arrangement the site may or may not share. The clean surface's other values, the changes from it and the names of places are of the first structure. No other reconstruction was tried, whatever the real face does.", "method": {"r²SCAN+rVV10": "Plane-wave PAW in the DFT code, with a cutoff of 510 eV (the middle of a smooth one), 3 × 3 k-points centred on Γ, Gaussian smearing of 0.15 eV extrapolated to zero, and a dipole correction. Spin is collinear, with a free moment. Each site and saddle is converged to 0.03 eV/Å on DFT's own forces, and each saddle's DFT curvature along its path is negative or nearly zero, unless a doubt says otherwise. Forces had an SCF tolerance of 1e-6 eV an atom, which is looser than the default. Each energy had the default, and the program's search for lower electronic states.", "PBEsol": "Converged in the same way at its own lattice constant (+0.1%), with a cutoff of 420 eV. r²SCAN+rVV10's points didn't give its barriers, so it had a search of its own, from those paths.", "RPBE": "Converged in the same way at its own lattice constant (+3.2%), with a cutoff of 420 eV. r²SCAN+rVV10's points didn't give its barriers, so it had a search of its own, from those paths.", "search": "The learned potential PET-OMat-S v1.0.0, corrected to this case's 128 r²SCAN+rVV10 points, proposed the structures. From 5 unlike places it found 4 sites and traced 56 paths between sites, and 10 exchanges with one surface atom, of which DFT followed the lowest if it came within about 0.6 eV of the hops. Every energy here is DFT's, but which sites a saddle joins, and the stability of each point in other directions, rest on that corrected potential.", "left_out": "The energies have no zero-point or thermal part, and no spin–orbit coupling. The cell is neutral, and the surface has no defects but those named."}, "known_errors": ["No measurement on a strained, capped, alloyed or partly covered metal was compared. Against 87 measured barriers on flat faces, mostly of metals, r²SCAN+rVV10's median error is 26% (0.08 eV), more often too high than too low, which misses our mark of 20%. Between cases that share an adatom or a substrate and differ by over 0.1 eV, it has the right order in 169 of 186 pairs, with a mean error of 47% of the mean difference. The measurements have errors too, and those of different laboratories sometimes differ severalfold. On the 67 that all three have, the median errors are 25% in r²SCAN+rVV10, 26% in PBEsol and 19% in RPBE.", "Against 26 measured adsorption energies of metal atoms, nearly all on metals, r²SCAN+rVV10's median error is 26% (0.53 eV; always guessing the measured median gives 15%), and it binds too strongly in 21. That misses our mark of 10%.", "A harder search from other starts, begun on another potential, was made for 24 random cases of this sort. It changed none of 31 barriers by over 0.03 eV, and 2 more had a value in only one of the searches. Rearranged structures are only met by chance, and it met one over 0.1 eV below the usual search's lowest in 1 of those cases. In one its lowest site was 1.6 eV (20%) higher.", "In 15 random cases on flat metals, two more layers with a finer k-mesh and more vacuum changed barriers by a mean of 0.01 eV (2% of their mean size) and at most 0.03 eV, and adsorption energies by a mean of 0.04 eV (1% or less of their mean size) and at most 0.14 eV. In 1 case the larger cell gave no barrier. In one more the two cells' lowest sites were unlike structures, 2.8 eV apart.", "In 11 random cases on flat metals, a wider cell changed barriers by a mean of 0.01 eV (3% of their mean size) and at most 0.07 eV, and adsorption energies by a mean of 0.04 eV (1% of their mean size) and at most 0.11 eV. In one more the two cells' lowest sites were unlike structures, 1.1 eV apart."], "meanings": "An adsorption energy is from the clean slab and the free atom, and is negative where the atom binds. A barrier for hopping is the highest saddle on the lowest route that was found from the adatom's lowest site to a copy of it, less that site's energy. A structure counts as rearranged, and not as a site, if an atom of the slab has left its place, or if the adatom lies over 2 Å below where it would touch the slab from above (by covalent radii). In an exchange the adatom takes a surface atom's place, and that atom becomes the adatom. Its barrier also counts from the lowest site.", "doubts": ["Some of these results are doubtful; see the notes after them."], "energies_eV": {"barrier for exchange with a surface atom": {"r²SCAN+rVV10": 0.575, "PBEsol": 0.562, "RPBE": 0.437}, "adsorption energy": {"r²SCAN+rVV10": -3.3, "PBEsol": -3.82, "RPBE": -2.658}, "adsorption energy in the rearranged structure": {"r²SCAN+rVV10": -3.82}}, "not_found": ["The barrier for hopping in the easiest direction isn't given in r²SCAN+rVV10, as r²SCAN+rVV10's lowest route slides a whole endless row of the surface, which only so small a cell allows. That route's top lies 0.34 eV above the site.", "The barrier for hopping in the easiest direction isn't given in PBEsol and RPBE, as a structure that it uses has a whole endless row of the surface slid along, which only so small a cell allows."], "agreement_between_methods": ["The adsorption energy spans 1.162 eV among these 3 methods, or 36% of their mean size.", "They agree on the sign of each energy that more than one of them gives."], "rates_per_second": {"about": "At 25, 100, 250 and 400 °C, for crossing one copy of that saddle from the site that its barrier counts from, by transition-state theory with no tunnelling or recrossing. The prefactors haven't been checked against measurements, and an error of 0.1 eV in a barrier changes a rate 49-fold at 25 °C and 5.6-fold at 400 °C.", "exchange with a surface atom": {"prefactor": "6.2e12, 7.8e12, 1.1e13, 1.4e13 (assumed to be kT/h, so these rates may be tenfold off or more)", "r²SCAN+rVV10": "1.2e3, 1.3e5, 3.1e7, 7.0e8", "PBEsol": "2.0e3, 2.0e5, 4.2e7, 8.7e8", "RPBE": "2.5e5, 9.7e6, 6.7e8, 7.5e9", "fastest_over_slowest": "2.2e2, 73, 21, 11"}}, "routes_in_r²SCAN+rVV10": {"barrier for exchange with a surface atom": "On the corrected potential the Zn atom that is pushed out ends 2.4 Å from where the adatom was."}, "sites_and_saddles_in_r²SCAN+rVV10": {"lowest site": {"nearest_neighbours_A": "1 Zn at 2.43, 1 Zn at 2.44, 1 Zn at 2.45, 1 Zn at 2.46", "height_over_the_clean_slab's_outermost_atom_A": 1.58, "most_displaced_atom_of_the_slab": "Zn, by 1.32 Å, with its neighbours 1 Zn at 2.51, 1 Zn at 2.53, 2 Cu at 2.61, 2 Zn at 2.65, 1 Zn at 2.66, 1 Zn at 2.69 Å", "adatom's_Bader_charge_e": 0.01, "adatom's_Hirshfeld_moment_muB": 2.07, "cell's_moment_muB": 1.98, "atoms_around_the_adatom_A": "Co 0.00 0.00 0.00; Zn 1.40 1.28 -1.53; Zn 1.40 -1.29 -1.53; Zn -1.41 1.28 -1.55; Zn -1.41 -1.29 -1.55; Cu 0.06 0.00 -3.41; Zn -3.73 -0.01 -1.22"}, "saddle of the hop, whose barrier isn't given": {"energy_over_the_lowest_site_eV": 0.342, "place": "a fourfold hollow", "nearest_neighbours_A": "3 Zn at 2.44, 1 Zn at 2.45", "height_over_the_clean_slab's_outermost_atom_A": 1.65, "most_displaced_atom_of_the_slab": "Zn, by 0.15 Å", "adatom's_Bader_charge_e": 0.03, "adatom's_Hirshfeld_moment_muB": 2.07, "cell's_moment_muB": 1.98, "adatom's_rough_share_of_the_motion_along_the_path": 0.0, "atoms_around_the_adatom_A": "Co 0.00 0.00 0.00; Zn -1.23 -1.36 -1.62; Zn 1.36 -1.23 -1.62; Zn -1.36 1.23 -1.62; Zn 1.23 1.36 -1.62; Cu 0.00 0.00 -3.53"}, "saddle of the exchange": {"energy_over_the_lowest_site_eV": 0.575, "nearest_neighbours_A": "1 Zn at 2.33, 1 Zn at 2.36, 1 Zn at 2.43, 1 Zn at 2.45, 1 Zn at 2.60", "height_over_the_clean_slab's_outermost_atom_A": 1.2, "most_displaced_atom_of_the_slab": "Zn, by 2.60 Å, with its neighbours 1 Co at 2.33, 1 Zn at 2.45, 1 Zn at 2.51, 1 Zn at 2.71 Å", "adatom's_Bader_charge_e": -0.03, "adatom's_Hirshfeld_moment_muB": 1.91, "cell's_moment_muB": 1.9, "adatom's_rough_share_of_the_motion_along_the_path": 0.68, "atoms_around_the_adatom_A": "Co 0.00 0.00 0.00; Zn -2.25 0.35 0.53; Zn 1.66 -1.16 -1.23; Zn 1.53 1.46 -1.20; Zn -0.92 -2.11 -0.85; Zn -0.95 2.26 -0.89; Cu 0.29 0.16 -3.00; Zn -3.34 -1.10 -1.21; Cu -2.15 0.20 -3.04; Cu 0.33 -2.34 -3.11; Zn -3.49 1.49 -1.25; Zn 1.38 -3.63 -1.18; Cu 0.29 2.69 -3.10; Cu 2.84 0.17 -3.07"}, "end of the exchange": {"nearest_neighbours_A": "1 Zn at 2.41, 1 Zn at 2.47, 1 Cu at 2.50, 1 Cu at 2.51, 1 Zn at 2.53, 1 Zn at 2.58, 1 Zn at 2.60, 1 Cu at 2.63, 1 Cu at 2.65, 1 Zn at 2.73", "height_over_the_clean_slab's_outermost_atom_A": -0.03, "most_displaced_atom_of_the_slab": "Zn, by 2.27 Å, with its neighbours 1 Co at 2.41, 1 Zn at 2.49, 1 Zn at 2.52, 1 Zn at 2.59 Å", "place": "in the place of the atom that it pushed out", "adatom's_Bader_charge_e": -0.02, "adatom's_Hirshfeld_moment_muB": 1.62, "cell's_moment_muB": 1.5, "atoms_around_the_adatom_A": "Co 0.00 0.00 0.00; Zn 1.30 -1.13 1.69; Zn 0.07 2.46 0.05; Cu -1.04 1.24 -1.90; Cu -1.02 -1.26 -1.91; Zn 0.01 -2.53 0.04; Zn -2.23 -1.24 0.38; Zn -2.25 1.25 0.38; Cu 1.46 1.25 -1.79; Cu 1.48 -1.25 -1.81; Zn 2.73 0.06 0.04; Cu 0.26 0.00 -3.65; Zn 2.76 2.55 0.03; Zn 2.82 -2.51 0.10; Cu -3.50 -1.25 -1.91"}, "other site 1": {"energy_over_the_lowest_site_eV": 0.277, "place": "a fourfold hollow", "nearest_neighbours_A": "4 Zn at 2.44", "height_over_the_clean_slab's_outermost_atom_A": 1.67, "most_displaced_atom_of_the_slab": "Zn, by 0.41 Å", "adatom's_Bader_charge_e": 0.02, "adatom's_Hirshfeld_moment_muB": 2.05, "cell's_moment_muB": 1.95, "atoms_around_the_adatom_A": "Co 0.00 0.00 0.00; Zn 1.55 -1.07 -1.55; Zn -1.55 1.07 -1.55; Zn 1.07 1.55 -1.55; Zn -1.07 -1.55 -1.55; Cu 0.00 0.00 -3.49; Zn 0.98 -3.57 -1.56; Zn -0.98 3.57 -1.56; Zn 3.57 0.98 -1.56; Zn -3.57 -0.98 -1.56"}, "other site 2": {"energy_over_the_lowest_site_eV": 0.331, "place": "a fourfold hollow", "nearest_neighbours_A": "1 Zn at 2.44, 3 Zn at 2.45", "height_over_the_clean_slab's_outermost_atom_A": 1.65, "most_displaced_atom_of_the_slab": "Zn, by 0.05 Å", "adatom's_Bader_charge_e": 0.03, "adatom's_Hirshfeld_moment_muB": 2.07, "cell's_moment_muB": 1.98, "atoms_around_the_adatom_A": "Co 0.00 0.00 0.00; Zn 1.29 1.29 -1.63; Zn -1.29 1.29 -1.62; Zn -1.29 -1.29 -1.62; Zn 1.29 -1.30 -1.63; Cu 0.00 0.00 -3.54"}, "other site 3": {"energy_over_the_lowest_site_eV": 0.413, "nearest_neighbours_A": "1 Zn at 2.36, 1 Zn at 2.37, 1 Zn at 2.54, 1 Zn at 2.61", "height_over_the_clean_slab's_outermost_atom_A": 1.79, "most_displaced_atom_of_the_slab": "Zn, by 1.11 Å, with its neighbours 1 Co at 2.54, 1 Zn at 2.54, 1 Zn at 2.59, 1 Cu at 2.64, 1 Cu at 2.66, 1 Zn at 2.68, 2 Zn at 2.77, 1 Zn at 2.84 Å", "adatom's_Bader_charge_e": 0.04, "adatom's_Hirshfeld_moment_muB": 2.04, "cell's_moment_muB": 1.97, "atoms_around_the_adatom_A": "Co 0.00 0.00 0.00; Zn -1.25 0.74 -1.86; Zn 1.62 -0.84 -1.51; Zn 1.29 1.72 -1.35; Zn -0.89 -1.80 -1.67; Cu 0.14 -0.51 -3.66; Zn -1.00 3.22 -1.76; Zn 1.40 -3.31 -1.43; Zn 3.70 0.64 -1.79; Cu 0.09 1.99 -3.68"}, "rearranged structure": {"energy_over_the_lowest_site_eV": -0.52, "nearest_neighbours_A": "1 Zn at 2.41, 1 Zn at 2.47, 1 Cu at 2.50, 1 Cu at 2.51, 1 Zn at 2.53, 1 Zn at 2.58, 1 Zn at 2.60, 1 Cu at 2.63, 1 Cu at 2.65, 1 Zn at 2.73", "height_over_the_clean_slab's_outermost_atom_A": -0.03, "most_displaced_atom_of_the_slab": "Zn, by 6.42 Å, with its neighbours 1 Co at 2.41, 1 Zn at 2.49, 1 Zn at 2.52, 1 Zn at 2.59 Å", "adatom's_Bader_charge_e": -0.02, "adatom's_Hirshfeld_moment_muB": 1.62, "cell's_moment_muB": 1.5, "atoms_around_the_adatom_A": "Co 0.00 0.00 0.00; Zn 1.30 1.13 1.69; Zn 0.07 -2.46 0.05; Cu -1.04 -1.24 -1.90; Cu -1.02 1.26 -1.91; Zn 0.01 2.53 0.04; Zn -2.23 1.24 0.38; Zn -2.25 -1.25 0.38; Cu 1.46 -1.25 -1.79; Cu 1.48 1.25 -1.81; Zn 2.73 -0.06 0.04; Cu 0.26 0.00 -3.65; Zn 2.76 -2.55 0.03; Zn 2.82 2.51 0.10; Cu -3.50 1.25 -1.91; Cu -3.52 -1.27 -1.92"}}, "in_the_other_searches": {"PBEsol": {"lowest site": {"nearest_neighbours_A": "2 Zn at 2.35, 2 Zn at 2.36", "size_of_the_adatom's_moment_muB": 1.45}, "saddle of the easiest hop": {"nearest_neighbours_A": "1 Zn at 2.26, 2 Zn at 2.35", "size_of_the_adatom's_moment_muB": 1.57}}, "RPBE": {"lowest site": {"nearest_neighbours_A": "2 Zn at 2.43, 2 Zn at 2.45", "size_of_the_adatom's_moment_muB": 1.72}, "saddle of the easiest hop": {"nearest_neighbours_A": "1 Zn at 2.36, 2 Zn at 2.44", "size_of_the_adatom's_moment_muB": 1.8}}}, "clean_surface": {"work_function_eV": {"r²SCAN+rVV10": 4.53, "PBEsol": 4.48, "RPBE": 4.19}, "top_layer's_d_band_centre_from_the_Fermi_level_eV": {"r²SCAN+rVV10": {"Zn": -7.67}}}, "free_atom": {"moment_muB": {"r²SCAN+rVV10": 3.0, "PBEsol": 3.0, "RPBE": 3.0}}, "notes_on_the_results": {"doubts": ["The search in r²SCAN+rVV10 ended with a site or path that DFT hadn't converged and that might change a barrier.", "RPBE converged on a lower minimum than the one given, which the search's last paths don't include, so it may have missed a lower site.", "The search met a structure in which the atom has gone beneath the surface, or displaced or reacted with its atoms, and which is 0.52 eV lower in r²SCAN+rVV10, 1.06 eV lower in PBEsol and 0.92 eV lower in RPBE. So any barriers are those of a metastable adatom, and the barrier to that structure, which wasn't calculated, may be lower.", "The separate search in RPBE gave a lower barrier for exchange with a surface atom. Its saddle isn't quite r²SCAN+rVV10's, so the difference may be a missed path's, and not the functional's.", "At the end of the exchange an atom far from the adatom has moved by 1.3 Å, so its energy probably depends on the cell's size.", "At the other site 1 an atom far from the adatom has moved by 0.4 Å, so its energy probably depends on the cell's size.", "At the rearranged structure an atom far from the adatom has moved by 1.3 Å, so its energy probably depends on the cell's size."]}, "run_times": ["r²SCAN+rVV10 relaxation of a bulk metal in the DFT code (1 atoms): 8 s on 8 vCPUs (AMD EPYC).", "r²SCAN+rVV10 relaxation of a clean slab (80 atoms): 408 s on 16 vCPUs (AMD EPYC).", "search for sites and paths on the learned potential PET-OMat-S v1.0.0 (81 atoms): 448 s on 8 vCPUs (Intel Xeon).", "r²SCAN+rVV10 single points that steer the search in the DFT code, 19 runs (81 atoms): 301 to 1,342 s each on 16 vCPUs (AMD EPYC, AMD EPYC 9755, Intel Xeon, Intel Xeon 6975P-C).", "search for sites and paths on the learned potential PET-OMat-S v1.0.0, corrected to the DFT points so far, 3 runs (81 atoms): 428 to 2,131 s each on 8 vCPUs (AMD EPYC).", "r²SCAN+rVV10 points that settle a minimum, and its search for lower states, in the DFT code, 8 runs (81 atoms): 630 to 2,802 s each on 16 vCPUs (AMD EPYC, AMD EPYC 9755, Intel Xeon, Intel Xeon Platinum 8175M).", "r²SCAN+rVV10 points that settle a saddle, and its search for lower states, in the DFT code, 16 runs (81 atoms): 888 to 5,908 s each on 16 vCPUs (AMD EPYC, Intel Xeon, Intel Xeon Platinum 8488C).", "search for sites and paths on the learned potential PET-OMat-S v1.0.0, corrected to the DFT points so far, 30 runs (81 atoms): 957 to 2,035 s each on 16 vCPUs (AMD EPYC, Intel Xeon).", "r²SCAN+rVV10 single point of a clean slab, with the search for lower states, in the DFT code (80 atoms): 671 s on 16 vCPUs (Intel Xeon).", "r²SCAN+rVV10 states of a free atom in the DFT code (1 atoms): 152 s on 8 vCPUs (AMD EPYC).", "PBEsol relaxation of a bulk metal in the DFT code (1 atoms): 7 s on 8 vCPUs (AMD EPYC).", "PBEsol relaxation of a clean slab, 2 runs (80 atoms): 11 to 206 s each on 16 vCPUs (AMD EPYC).", "PBEsol single point of a clean slab, with the search for lower states, in the DFT code (80 atoms): 316 s on 16 vCPUs (AMD EPYC).", "PBEsol states of a free atom in the DFT code (1 atoms): 26 s on 8 vCPUs (AMD EPYC).", "PBEsol points that settle a minimum, and its search for lower states, in the DFT code, 2 runs (81 atoms): 250 to 402 s each on 16 vCPUs (AMD EPYC).", "PBEsol points that settle a saddle, and its search for lower states, in the DFT code, 2 runs (81 atoms): 470 to 1,097 s each on 16 vCPUs (AMD EPYC, Intel Xeon).", "RPBE relaxation of a bulk metal in the DFT code (1 atoms): 6 s on 8 vCPUs (AMD EPYC).", "RPBE relaxation of a clean slab, 2 runs (80 atoms): 18 to 204 s each on 16 vCPUs (AMD EPYC).", "RPBE single point of a clean slab, with the search for lower states, in the DFT code (80 atoms): 328 s on 16 vCPUs (AMD EPYC).", "RPBE states of a free atom in the DFT code (1 atoms): 30 s on 8 vCPUs (AMD EPYC).", "RPBE points that settle a minimum, and its search for lower states, in the DFT code, 2 runs (81 atoms): 769 to 1,129 s each on 16 vCPUs (AMD EPYC, Intel Xeon).", "RPBE points that settle a saddle, and its search for lower states, in the DFT code, 2 runs (81 atoms): 463 to 677 s each on 16 vCPUs (AMD EPYC, Intel Xeon).", "r²SCAN+rVV10 single points that steer the search in the DFT code, 2 runs (81 atoms): 28 to 32 s each on one H100.", "r²SCAN+rVV10 points that settle a saddle, and its search for lower states, in the DFT code, 4 runs (81 atoms): 66 to 93 s each on one H100.", "PBEsol points that settle a saddle, and its search for lower states, in the DFT code, 7 runs (81 atoms): 31 to 55 s each on one H100.", "PBEsol single points that steer the search in the DFT code, 9 runs (81 atoms): 16 to 28 s each on one H100.", "PBEsol points that settle a minimum, and its search for lower states, in the DFT code, 4 runs (81 atoms): 26 to 43 s each on one H100.", "RPBE points that settle a saddle, and its search for lower states, in the DFT code, 8 runs (81 atoms): 38 to 79 s each on one H100.", "RPBE single points that steer the search in the DFT code, 13 runs (81 atoms): 17 to 33 s each on one H100.", "RPBE points that settle a minimum, and its search for lower states, in the DFT code, 5 runs (81 atoms): 36 to 59 s each on one H100.", "r²SCAN+rVV10 relaxation of a clean slab (80 atoms): 17 s on one H100.", "r²SCAN+rVV10 single point of a clean slab, with the search for lower states, in the DFT code (80 atoms): 40 s on one H100.", "PBEsol relaxation of a clean slab (80 atoms): 15 s on one H100.", "PBEsol single point of a clean slab, with the search for lower states, in the DFT code (80 atoms): 18 s on one H100.", "RPBE relaxation of a clean slab (80 atoms): 14 s on one H100.", "RPBE single point of a clean slab, with the search for lower states, in the DFT code (80 atoms): 25 s on one H100."]}